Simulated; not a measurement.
{"formula": "LaPtSn3", "space_group": "P2_1/m", "property": "relaxed structure and formation energy", "method": {"name": "r²SCAN", "program": "our DFT code", "known_error": "On alloys and other crystals with few anions or none in our tests, it missed measured formation enthalpies by 0.05 eV per atom and volumes by 1.5% on average. Its competing phases and elements may have used any of our builds. Put on one zero, their energies agreed within 0.13 meV per atom in nine of ten, but about one magnetic run in fifty ended in another state."}, "notes": ["A learned potential took the relaxation's first steps, and DFT finished it. No distortion of lower symmetry was looked for, except any that an order of spins or orbitals brings, so the crystal may be unstable against one.", "The values with spin–orbit coupling rest on a further run, with no atom moved. All the others leave it out. In our tests on six compounds, our DFT code and VASP differed by 0.01 eV per atom on average in the coupling's effect on the formation energy.", "The hull is built from a list of measured and predicted phases of these elements, in the same method. Most of those were relaxed by a learned potential and then loosely by DFT, which in a few left the potential's cell as it was.", "In our tests the cohesive energies of 22 transition metals missed by 0.4 eV per atom on average, and a compound carries its elements' errors in proportion.", "The states at the Fermi level are averaged over about 0.1 eV.", "A label such as Sn1 counts that element's sites, in the structure's order.", "The formation energy is relative to double hcp La, fcc Pt and grey Sn.", "r²SCAN puts grey tin, the reference for Sn, about 0.1 eV per atom too far below white tin, the metal (against the real difference in Mehl et al., arXiv:2010.07168). So a metal's formation energy can be about 0.1 eV too high for each Sn atom, as our fit to measured intermetallics also finds, with a wide scatter. That changes its energy above the hull only where elemental Sn is a competing phase."], "values": {"formation_energy_eV_per_atom": -0.696, "energy_above_hull_meV_per_atom": 63, "cohesive_energy_eV_per_atom": 4.58, "band_gap_eV": 0.0, "states_at_fermi_level_per_eV_per_atom": 0.33, "unenhanced_sommerfeld_coefficient_mJ_per_K2_per_mol_of_atoms": 0.79, "density_g_per_cm3": 8.95, "volume_Å3_per_atom": 25.6, "magnetic_order": "none", "formation_energy_with_spin_orbit_eV_per_atom": -0.685, "band_gap_with_spin_orbit_eV": 0.0, "states_at_fermi_level_with_spin_orbit_per_eV_per_atom": 0.33, "dimensions_of_bonding": 3, "is_polar": false, "nearest_neighbours_Å": {"Pt–Sn": 2.62, "La–Sn": 3.18}, "neighbours": {"La": "10 Sn at 3.18 to 3.65 Å and 4 Pt (1 at 3.20, 1 at 3.31 and 2 at 3.73 Å) [2 more Sn at 4.10 Å]", "Pt": "5 Sn (1 at 2.62, 2 at 2.68 and 2 at 2.80 Å) and 4 La (1 at 3.20, 1 at 3.31 and 2 at 3.73 Å)", "Sn1": "1 Pt at 2.62 Å, 2 Sn at 3.06 Å and 4 La (1 at 3.18, 1 at 3.43 and 2 at 3.61 Å)", "Sn2": "2 Pt at 2.68 and 2.80 Å, 3 Sn (1 at 3.02, 1 at 3.06 and 1 at 3.13 Å) and 3 La (1 at 3.51, 1 at 3.56 and 1 at 3.65 Å) [2 more Sn at 3.64 to 3.68 Å]"}, "shortest_distances_of_other_pairs_Å": {"Pt–Pt": 3.88}, "lowest_mixture_of_other_formulas": [{"formula": "LaPtSn2", "space_group": "Immm", "share_of_atoms": 0.8, "formation_energy_eV_per_atom": -0.95, "structure_is_from": "Alexandria"}, {"formula": "Sn", "share_of_atoms": 0.2}], "energy_above_that_mixture_meV_per_atom": 63}, "structure": {"cell": {"a": 6.03, "b": 6.809, "c": 6.242, "beta": 92.42}, "sites": [["La", "2e", 0.1333, 0.25, 0.3311], ["Pt", "2e", 0.6519, 0.25, 0.5286], ["Sn", "2e", 0.9526, 0.25, 0.8446], ["Sn", "4f", 0.3811, 0.0204, 0.7834]], "relaxed_in": "r²SCAN", "before_relaxation": {"source": "a calculated one from the Alexandria database", "space_group": "P2_1/m", "cell": {"a": 6.006, "b": 6.83, "c": 6.268, "beta": 91.4}, "sites": [["La", "2e", 0.1371, 0.25, 0.3375], ["Pt", "2e", 0.6524, 0.25, 0.5318], ["Sn", "2e", 0.9426, 0.25, 0.8553], ["Sn", "4f", 0.3745, 0.0171, 0.7879]]}}, "notes_on_the_results": {"notes": ["Another structure of this formula, one from Alexandria in space group Cmmm, lies 52 meV per atom below the crystal. That structure has a formation energy of −0.748 eV per atom and 26.1 Å³ per atom, and is listed with 10 atoms in its primitive cell. On its own mesh of k-points, that structure's gap is zero in r²SCAN.", "No lower state came from starting with parallel spins."]}, "run_times": {"relaxation_and_ground_state": ["The learned potential PET-MAD, first guess at the structure, which DFT may not use (10 atoms): 9 s on 4 vCPUs (AMD EPYC).", "Our DFT code, r²SCAN single point, 2 runs (10 atoms): 21 s (150 k-points, light settings) and 27 s (36 k-points, spin-polarised) on 4 vCPUs (Intel Xeon).", "Our DFT code, r²SCAN single point, 3 runs (10 atoms): from 9 s (150 k-points, spin-polarised, light settings) to 15 s (320 k-points) on 16 vCPUs (Intel Xeon), summing to 35 s.", "Our DFT code, r²SCAN relaxation, 2 runs (10 atoms): 21 s (144 k-points, 8 steps) and 37 s (320 k-points, 6 steps) on 16 vCPUs (Intel Xeon).", "Our DFT code, r²SCAN single point with band energies (10 atoms, 200 k-points, bands at 282 k-points): 20 s on 16 vCPUs (Intel Xeon).", "Our DFT code, r²SCAN single point with density of states (10 atoms, 90 k-points, 720-point k-mesh for the density of states): 14 s on 16 vCPUs (Intel Xeon).", "Our DFT code, r²SCAN+SOC single point with density of states (10 atoms, 90 k-points, 720-point k-mesh for the density of states): 63 s on 16 vCPUs (Intel Xeon).", "Together these used 54 vCPU-minutes."]}}